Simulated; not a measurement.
{"formula": "Sr4SnN4", "space_group": "P-1", "property": "band gap under pressure", "method": {"name": "r²SCAN, from cells of slightly less and more volume with the shape and atoms relaxed, at 0 K", "program": "dft", "known_error": "In our tests of r²SCAN on nine mostly stiff crystals without moments, the gap's dE/d ln V was on average 1.0 eV from the measured one and its dE/dP 7 meV per GPa, though a soft crystal's error per GPa can be many times that."}, "notes": ["The slopes leave out spin–orbit coupling, which can change them."], "values": {"gap_slope_with_pressure_meV_per_GPa": 18.9, "gap_slope_with_log_volume_eV": -1.39, "least_direct_gap_slope_with_log_volume_eV": -1.52, "hydrostatic_bulk_modulus_GPa": 73.6}, "structure": {"cell": {"a": 6.413, "b": 6.499, "c": 9.521, "alpha": 71.56, "beta": 79.43, "gamma": 67.96}, "sites": [["Sr", "2i", 0.225, 0.4287, 0.327], ["Sr", "2i", 0.2293, 0.9573, 0.1092], ["Sr", "2i", 0.2614, 0.7726, 0.5215], ["Sr", "2i", 0.273, 0.5091, 0.932], ["Sn", "2i", 0.2843, 0.1512, 0.7439], ["N", "2i", 0.0212, 0.2983, 0.8927], ["N", "2i", 0.1005, 0.1709, 0.5759], ["N", "2i", 0.4844, 0.3678, 0.6936], ["N", "2i", 0.4924, 0.8213, 0.8638]], "relaxed_in": "r²SCAN", "starting_structure": "a calculated one from the Materials Project"}, "ground_state": {"method": "r²SCAN", "program": "dft", "energy_above_hull_meV_per_atom": 30, "band_gap_eV": 1.07, "band_gap_with_spin_orbit_eV": 1.07, "magnetic_order": "none"}, "notes_on_the_results": {"notes": ["With 2% less and more volume (steps of 0.02 in ln V), and the shape and atoms relaxed, the pressure changes by +1.53 and −1.41 GPa, which is a bulk modulus of 73.6 GPa. Each 1% of volume changes a by 0.32%, b by 0.29% and c by 0.40%, and the angles too.", "The r²SCAN gap changes by +27 meV when squeezed and by −29 meV when stretched, so dE/d ln V is −1.39 eV and dE/dP is 18.9 meV per GPa.", "The least direct gap changes by +29 meV when squeezed and by −32 meV when stretched, so its dE/d ln V is −1.52 eV and its dE/dP is 20.7 meV per GPa.", "The remaining notes are on the crystal's structure and ground state.", "At its size, the gap in r²SCAN is typically 20 to 40% too narrow, by our tests, and can be under half the real one."]}, "run_times": {"this_property": ["r²SCAN relaxation in a fixed cell, 9 runs (18 atoms, 120 k-points): from 22 s (3 steps) to 56 s (4 steps) on 16 vCPUs (AMD EPYC), summing to 5.7 min.", "r²SCAN single point with band energies, 3 runs (18 atoms, 32 k-points): from 14 s to 15 s (both of those: bands at 77 k-points) on 16 vCPUs (AMD EPYC), summing to 43 s.", "Together these used 1.7 vCPU-hours."]}}